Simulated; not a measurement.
{"formula": "Th2Co2Au", "space_group": "Cmmm", "property": "orbital make-up of the electronic states", "method": {"name": "r²SCAN, with Löwdin's projections of the states", "program": "our DFT code", "known_error": "In our tests on 61 crystals, our DFT code and VASP agreed within 0.05 eV on a centre and 1 point on a share nine times in ten, but another choice of orbitals often changes a share by 10 to 60% of itself, and typically moves a centre by 0.1 eV, or by 0.3 for an early metal's d and 0.7 for a metal's p."}, "notes": ["Our DFT code projects the states on free atoms' orbitals, made orthogonal by Löwdin's method, and our own script averages over energy, so counts and shares are approximate.", "A shell's centre is the mean energy of the middle 80% of its filled states, over all its element's atoms, and its marks are the means around their 10% and 90% points. Its count includes its share of the bonds, so a formally empty shell has one too.", "Energies are from the Fermi level, and states are counted down to −12 eV, or −17 for Th 6d. A shell may have gaps between its marks, so its centre is a mean and needn't be a level. Weight in a distant band can pull a mark far out, and the centre too.", "Densities of states are of both spins, and are converged to about 5%, except beside narrow peaks and in dips. Those at the Fermi level are averaged over about 0.1 eV, so beside a steep edge they take in its tail.", "The rest of the states lies in shells that aren't named, such as most elements' outer s, or in no orbital, as between the atoms. Most metals' empty p shells aren't projected on, so their neighbours' counts and shares take in part of that weight.", "The d shell of Th is wide enough to take in part of the neighbours' states, so its weight in the filled states and at the Fermi level can be too high.", "The f shell of Th is empty in the free atom, so its count is mixed in from other states, and its weight in the filled states and at the Fermi level depends much on the projection.", "These states are calculated without spin–orbit coupling, which would split Au 5d, Th 5f and Th 6d.", "The remaining notes are on the crystal's structure and ground state.", "r²SCAN puts the magnetic metals Cr, Fe and Co too low in energy beside many of their compounds, so one that has been made can seem unstable, most of all where that element is among its competing phases."], "caution": "The crystal's structure or ground state is in some doubt; see the notes after the results.", "values": {"filled_shells": {"Th 6d": {"electrons_per_atom": 3.0, "centre_eV": -2.56, "lower_mark_eV": -5.2, "upper_mark_eV": -0.5}, "Th 5f": {"electrons_per_atom": 0.6, "centre_eV": -1.63, "lower_mark_eV": -3.8, "upper_mark_eV": -0.3}, "Co 3d": {"electrons_per_atom": 7.9, "centre_eV": -1.64, "lower_mark_eV": -2.8, "upper_mark_eV": -0.6}, "Au 5d": {"electrons_per_atom": 9.5, "centre_eV": -5.05, "lower_mark_eV": -5.6, "upper_mark_eV": -3.7}}, "states_at_the_fermi_level_per_eV_per_atom": 0.88, "mean_states_per_eV_per_atom_in_ranges_from_the_fermi_level": {"−1.5 to 0 eV": 1.34, "−0.3 to 0 eV": 0.96, "0 to 0.3 eV": 0.77, "0 to 1.5 eV": 0.79}, "shares_at_the_fermi_level_percent": {"Co 3d": 40, "Th 6d": 32, "Th 5f": 10, "Au 5d": 2, "the rest": 16}, "states_at_the_fermi_level_per_eV_per_atom_of_its_element": {"Th 6d": 0.71, "Th 5f": 0.22, "Co 3d": 0.88, "Au 5d": 0.078}}, "structure": {"cell": {"a": 3.829, "b": 14.278, "c": 3.682}, "sites": [["Th", "4i", 0, 0.1399, 0], ["Co", "4j", 0, 0.3148, 0.5], ["Au", "2c", 0.5, 0, 0.5]], "relaxed_in": "r²SCAN", "starting_structure": "a guess, made by putting other elements into another crystal's structure, and relaxing or resizing it with learned potentials"}, "ground_state": {"method": "r²SCAN", "program": "our DFT code", "energy_above_hull_meV_per_atom": 16, "magnetic_order": "none"}, "notes_on_the_results": {"notes": ["Within 1.5 eV of the Fermi level the density of states, per eV and atom and averaged over about 0.1 eV, is highest (2.00) at the lower end of that range. Within 1.5 eV of the Fermi level it is lowest (0.59) at +1.05 eV.", "The remaining notes are on the crystal's structure and ground state.", "Learned potentials relaxed some other structures of this formula and put them higher, and DFT didn't calculate them, so one may still be lower."]}, "run_times": {"this_property": ["Our DFT code, r²SCAN single point with density of states (5 atoms, 10×10×10 k-mesh, 18×18×18 k-mesh for the density of states): 20 s on 16 vCPUs (AMD EPYC)."]}}